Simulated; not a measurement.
{"formula": "CaNiRhGe2", "space_group": "I-4m2", "property": "magnetic ground state among collinear orders", "method": {"name": "r²SCAN", "program": "dft", "known_error": "On metals of V to Ni other than oxides and halides in our tests, it told rightly whether a magnet has a net moment or is an antiferromagnet in 82 of 96, made strong magnets' net moments 14% too large on average, and gave moments to 13 of 22 that have no magnetic order. Its competing phases and elements may have used any of our builds. Put on one zero, their energies agreed within 0.13 meV per atom in nine of ten, but about one magnetic run in fifty ended in another state."}, "notes": ["The moments are spins alone, and a site's is that within a sphere whose radius is about 0.4 of its atom's shortest bond.", "The polarisation is averaged over about 0.1 eV.", "Moments that are too large can reverse the polarisation's sign, as they do in iron.", "In our tests r²SCAN made most magnetic metals' net moments too large, a few by over half. A weak moment can be several times too large, and even a large one may not be real."], "caution": "Some of these results are doubtful; see the notes after them.", "structure": {"cell": {"a": 4.054, "c": 10.408}, "sites": [["Ca", "2a", 0, 0, 0], ["Ni", "2c", 0, 0.5, 0.25], ["Rh", "2d", 0, 0.5, 0.75], ["Ge", "4e", 0, 0, 0.3746]], "relaxed_in": "r²SCAN", "starting_structure": "a calculated one from the Open Quantum Materials Database"}, "values": {"magnetic_order": "ferromagnetic", "kind_of_order_is_decided_in_this_method": false, "net_moment_μB_per_formula_unit": 0.36, "magnetisation_T": 0.049, "site_moments_μB": {"Ni": 0.24, "Rh": 0.1}, "spin_polarisation_at_fermi_level_percent": 0, "list_of_orders": [{"order": "spins opposed in all of the Ni–Ni pairs at 4.06 Å and half at 5.93 Å", "energy_meV_per_magnetic_atom": -0.7}, {"order": "parallel spins", "energy_meV_per_magnetic_atom": 0}, {"order": "no moments", "energy_meV_per_magnetic_atom": 1.0}, {"order": "spins opposed in none of the Ni–Ni pairs at 4.06 Å and all at 5.93 Å", "energy_meV_per_magnetic_atom": 3.3}]}, "ground_state": {"method": "r²SCAN", "program": "dft", "energy_above_hull_meV_per_atom": 39}, "notes_on_the_results": {"notes": ["By their coarse meshes of k-points, the list's energies can be several meV off.", "The magnetic order is undecided, since the lowest states are too close to rank with confidence. One of them has opposed spins and no net moment, and the values are for another. DFT often gives a metal weak moments that the real one lacks, so this one's may not be real.", "This is the lowest state found from five collinear starts. The list's distances and energies, per Ni, are from rougher runs with fewer k-points, on the structure relaxed from parallel spins. With the two compared states relaxed and with the full k-points, the best other state lies 1.0 meV per Ni higher."]}}